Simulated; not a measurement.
{"what": "The passage of one Mo atom through monolayer h-BN with a 21.8° tilt boundary of pentagons and heptagons, with N–N bonds.", "series": ["Metals through monolayer h-BN with a 21.8° tilt boundary of pentagons and heptagons, with N–N bonds (the metal changes)", "Mo through openings in monolayer h-BN (the opening changes)"], "method": "Plane-wave PAW DFT in our DFT code, with a smooth cutoff about 510 eV, Gaussian smearing of 0.01 eV, a dipole correction and a search for lower electronic states at each minimum and top. Structures, and every value that names no other method, are from r²SCAN+rVV10 on Γ alone, at its own lattice constant. The values of HSE06+rVV10, rev-vdW-DF2, RPBE are single points at those structures, and not their own minima or saddles. HSE06's rVV10 has our DFT code's own fitted damping. RPBE has no dispersion. The periodic cell is neutral, with one guest, and the sheet free-standing, with no substrate, metal film or field. Energies are static, with no zero-point or thermal terms, and with collinear spin and no spin–orbit coupling.", "search": "The learned potential PET-MAD-S 1.6 proposed the structures: it dropped the atom on up to ten spots of each face (or of one, where they're alike) and put it at 16 random places in the sheet, all within 2.3 Å of the defect's middle, and relaxed 7 ways through, of which 3 had their minima relaxed in DFT. The minima and tops given here were then relaxed in r²SCAN+rVV10, with every atom free and the cell fixed, the tops by a climbing elastic band. The atom was also dropped into the widest channel in r²SCAN+rVV10 itself. The path is the lowest over all those hops, which may be joined through copies by symmetry. Hops that looked far lower than the highest weren't climbed. No path was tried on which the atom stays behind in place of one of the sheet's, so a lower route may exist.", "lab_check": "The barriers are unchecked, as we found no measured one for a metal's passage through a known opening. Against related measurements, mostly on supported sheets or bulk crystals, r²SCAN+rVV10 missed two of our marks. Taking a top under the free atom's energy plus 0.3 eV as passable, it gave 4 of 5 reported outcomes (3 of them inferred with DFT's help), but not the only one that was blocked, Au at bilayer silica. For K on graphene it gave a binding 46% (0.46 eV) stronger, and a height just over 7% lower, than those on graphite, against marks of 25% and 7%. It met our marks on 6 bond lengths in graphene's holes (1.2% off on average; 4 are EXAFS fits of N-doped carbon powders) and on adatoms' sites and magnetism (5 of 6 right, but not Co's site).", "known_errors": "The search can miss a lower path or minimum. A second one, with other random starts and twice the effort, moved 5 of 58 random cases' barriers by over 0.1 eV: one down by 0.4 eV (53%), and four up by 8 to 14%. Another learned potential led DFT to a barrier over 0.1 eV lower in 2 of 27 (by 4 to 5%), and to such a deeper minimum in 1 of 28 (by 7% of its binding). Cells about twice as large moved 10 barriers by 0.05 eV on average (1.5% of their mean, but 45% of the smallest), and their binding energies by up to 7%, though the cases that depend most on the k-mesh weren't among them. In 4 cases VASP, on the same structures, differed by up to 0.02 eV in the barrier (at most 8%) and up to 0.13 eV in the binding energy (29% of that one).", "definitions": "A minimum counts if the guest has pulled none of the sheet's atoms from its place and lies within 3.1 Å of the defect's axis, or else only where no other was found. A landing is the lowest such one that an atom dropped from that side relaxed into, which can lie within the sheet, or at which the proposed paths stopped at over 0.5 Å from the middle on that side, if the way from there has the same top. A barrier is the path's top over that landing, so it leaves out the energy to get away again afterwards. The binding energy is the free atom's and the empty sheet's, less that of the deepest minimum that counts, which needn't lie on the path. A height is over the sheet's middle plane, as that lies about the atom. The solid metal is bcc Mo.", "empty_sheet": {"cell": "B48N48", "unstrained_lattice_constant_A": 2.499, "faces_are_alike": false, "widest_straight_channel_radius_to_the_nuclei_A": 1.58, "buckling_A": 2.12, "cell_moment_muB": {"r²SCAN+rVV10": 0.0, "HSE06+rVV10": 0.0, "rev-vdW-DF2": 0.0, "RPBE": 0.0}, "highest_filled_and_lowest_empty_level_from_the_upper_vacuum_eV": {"r²SCAN+rVV10": [-5.38, -2.06], "HSE06+rVV10": [-5.95, -1.81]}, "about": "The cell holds two opposed boundaries, 9.7 Å apart, and its sides were relaxed before the guest came. The second has the other element's like bonds, and the levels can be its."}, "free_atom_moment_muB": {"r²SCAN+rVV10": 6.0, "HSE06+rVV10": 6.0, "rev-vdW-DF2": 6.0, "RPBE": 6.0}, "outcome": "A trap lies on the path, out of which the atom has to climb about 2.3 eV in r²SCAN+rVV10, more than the barrier from above. On the way from below the atom meets a trap, out of which it has to climb about 2.3 eV in r²SCAN+rVV10, more than the barrier from that side. The highest hop stays outside the sheet, on one face, so the crossing itself is easier than the barrier.", "energies": {"barrier_from_above_eV": {"r²SCAN+rVV10": 0.84, "HSE06+rVV10": 1.11, "rev-vdW-DF2": 0.68, "RPBE": 0.76}, "barrier_from_below_eV": {"r²SCAN+rVV10": 0.81, "HSE06+rVV10": 1.09, "rev-vdW-DF2": 0.67, "RPBE": 0.76}, "binding_energy_eV": {"r²SCAN+rVV10": 1.78, "HSE06+rVV10": 1.55, "rev-vdW-DF2": 2.11, "RPBE": 1.71}, "top_over_the_free_atom_eV": {"r²SCAN+rVV10": 0.55, "HSE06+rVV10": 0.86, "rev-vdW-DF2": 0.39, "RPBE": 0.87}, "top_over_the_deepest_minimum_eV": {"r²SCAN+rVV10": 2.33, "HSE06+rVV10": 2.41, "rev-vdW-DF2": 2.5, "RPBE": 2.58}, "deepest_minimum_over_the_solid_metal_eV": {"r²SCAN+rVV10": 4.22}, "top_over_the_solid_metal_eV": {"r²SCAN+rVV10": 6.55}, "deepest_minimum_over_an_adatom_on_the_perfect_sheet_eV": {"r²SCAN+rVV10": -1.53, "HSE06+rVV10": -1.32, "rev-vdW-DF2": -1.85, "RPBE": -1.84}, "top_over_an_adatom_on_the_perfect_sheet_eV": {"r²SCAN+rVV10": 0.8, "HSE06+rVV10": 1.09, "rev-vdW-DF2": 0.65, "RPBE": 0.75}}, "agreement": {"barrier_from_above": "The 4 functionals span 0.43 eV (51% of r²SCAN+rVV10's value), and agree on the sign.", "binding_energy": "The 4 functionals span 0.56 eV (31% of r²SCAN+rVV10's value), and agree on the sign.", "top_over_the_free_atom": "The 4 functionals span 0.48 eV (87% of r²SCAN+rVV10's value), and agree on the sign."}, "landing_from_above": {"height_A": 3.08, "nearest_neighbours_A": {"N": [3.17, 3.36], "B": [3.28]}, "guest_hirshfeld_moment_muB": 5.7, "guest_bader_charge_e": 0.07, "largest_move_of_a_sheet_atom_A": 0.04, "cell_moment_muB": {"r²SCAN+rVV10": 6.0, "HSE06+rVV10": 6.0, "rev-vdW-DF2": 6.0, "RPBE": 6.0}, "highest_filled_and_lowest_empty_level_from_the_upper_vacuum_eV": {"r²SCAN+rVV10": [-4.54, -2.15], "HSE06+rVV10": [-4.64, -1.9]}}, "landing_from_below": {"height_A": -2.92, "nearest_neighbours_A": {"B": [2.9]}, "guest_hirshfeld_moment_muB": 5.66, "guest_bader_charge_e": 0.09, "largest_move_of_a_sheet_atom_A": 0.03, "cell_moment_muB": {"r²SCAN+rVV10": 6.0, "HSE06+rVV10": 6.0, "rev-vdW-DF2": 6.0, "RPBE": 6.0}, "highest_filled_and_lowest_empty_level_from_the_upper_vacuum_eV": {"r²SCAN+rVV10": [-4.37, -2.05], "HSE06+rVV10": [-4.38, -1.82]}}, "deepest_minimum": {"height_A": 2.09, "nearest_neighbours_A": {"N": [1.97, 1.97]}, "guest_hirshfeld_moment_muB": 3.61, "guest_bader_charge_e": 1.04, "sheet_bonds_opened": ["N–N from 1.43 to 2.56 Å"], "largest_move_of_a_sheet_atom_A": 2.78, "cell_moment_muB": {"r²SCAN+rVV10": 4.0, "HSE06+rVV10": 4.0, "rev-vdW-DF2": 4.0, "RPBE": 4.0}, "highest_filled_and_lowest_empty_level_from_the_upper_vacuum_eV": {"r²SCAN+rVV10": [-4.08, -2.58], "HSE06+rVV10": [-4.64, -2.42]}}, "top_of_the_path": {"height_A": 2.43, "nearest_neighbours_A": {"N": [2.2, 2.44]}, "guest_hirshfeld_moment_muB": 5.17, "guest_bader_charge_e": 0.31, "largest_move_of_a_sheet_atom_A": 2.28, "cell_moment_muB": {"r²SCAN+rVV10": 6.0, "HSE06+rVV10": 6.0, "rev-vdW-DF2": 6.0, "RPBE": 6.0}, "highest_filled_and_lowest_empty_level_from_the_upper_vacuum_eV": {"r²SCAN+rVV10": [-3.57, -2.7], "HSE06+rVV10": [-3.69, -2.34]}, "energy_of_bending_the_sheet_alone_eV": 0.96}, "path": {"about": "From above to below, in r²SCAN+rVV10. Energies count from the landing from above, and the images' include the smearing's entropy.", "steps": [{"minimum_eV": 0.0, "height_A": 3.08, "nearest_neighbours_A": {"N": [3.17, 3.36], "B": [3.28]}}, {"hop": "climbed", "top_eV": 0.84, "images_height_A": [3.08, 3.08, 3.15, 3.15, 3.13, 3.08, 3.1, 2.43, 2.09], "images_eV": [0.0, 0.08, 0.41, 0.55, 0.36, 0.09, 0.09, 0.84, -1.5], "images_cell_moment_muB": [6.0, 6.0, 6.0, 6.0, 6.0, 6.0, 6.0, 6.0, 4.0], "its_dips_relaxed": [{"minimum_eV": 0.03, "height_A": 2.94, "nearest_neighbours_A": {"B": [3.01], "N": [3.12]}}]}, {"minimum_eV": -1.5, "height_A": 2.09, "nearest_neighbours_A": {"N": [1.97, 1.97]}}, {"hop": "climbed", "top_eV": -0.6, "images_height_A": [2.09, 2.05, 1.58, 1.58, 1.51, 1.35, 1.31, 1.29, 1.29], "images_eV": [-1.5, -1.48, -0.69, -0.69, -0.6, -1.11, -1.14, -1.14, -1.14], "images_cell_moment_muB": [4.0, 4.0, 2.0, 2.0, 2.0, 2.0, 2.0, 2.0, 2.0]}, {"minimum_eV": -1.14, "height_A": 1.29, "nearest_neighbours_A": {"N": [1.96, 2.02, 2.08], "B": [2.17, 2.39]}}, {"hop": "climbed", "top_eV": 0.4, "images_height_A": [1.29, 1.29, 0.94, 0.88, 0.76, -0.45, -1.34, -1.35, -1.28], "images_eV": [-1.14, -1.03, -0.75, -0.56, -0.55, 0.4, -0.55, -1.01, -1.14], "images_cell_moment_muB": [2.0, 2.0, 2.0, 2.0, 2.0, 2.0, 2.0, 2.0, 2.0]}, {"minimum_eV": -1.14, "height_A": -1.28, "nearest_neighbours_A": {"N": [1.96, 2.02, 2.08], "B": [2.17, 2.39]}}, {"hop": "climbed", "top_eV": 0.84, "images_height_A": [-1.28, -1.35, -1.76, -2.09, -2.43, -3.05, -2.92], "images_eV": [-1.14, -1.09, -1.05, -1.49, 0.84, 0.03, 0.02], "images_cell_moment_muB": [2.0, 2.0, 4.0, 4.0, 6.0, 6.0, 6.0], "its_dips_relaxed": [{"minimum_eV": -1.5, "height_A": -2.09, "nearest_neighbours_A": {"N": [1.97, 1.97]}}]}, {"minimum_eV": 0.02, "height_A": -2.92, "nearest_neighbours_A": {"B": [2.9]}}], "crosses_this_far_from_the_axis_A": 0.3, "higher_paths_tops_eV": [1.28, 1.56]}, "structures": {"about": "Cartesian positions in Å, from r²SCAN+rVV10, of the guest and of 24 of the sheet's atoms about its way.", "cell": [[13.253, 0.0, 0.0], [0.0, 19.338, 0.0], [0.0, 0.0, 14.0]], "empty": ["N -3.33 2.40 -0.68", "B -2.83 1.11 -0.91", "N -1.46 0.71 -0.86", "N 0.97 1.36 -0.62", "B -0.44 1.68 -0.63", "B -0.01 4.13 -0.19", "N -0.94 3.06 -0.43", "B -2.35 3.40 -0.40", "N 1.41 3.86 -0.24", "B 1.88 2.52 -0.53", "B 3.79 -1.11 -0.91", "B -2.35 -3.40 -0.40", "N -0.94 -3.06 -0.43", "N 2.93 0.00 -1.04", "B -0.01 -4.13 -0.19", "N -1.46 -0.71 -0.86", "B -0.44 -1.68 -0.63", "N 0.97 -1.36 -0.62", "B 1.54 0.00 -0.78", "N 1.41 -3.86 -0.24", "B 1.88 -2.52 -0.53", "N -3.33 -2.40 -0.68", "B -2.83 -1.11 -0.91", "N -3.70 0.00 -1.04"], "landing_from_above": ["Mo -1.34 -0.42 2.26", "N -3.33 2.39 -0.69", "B -2.84 1.11 -0.94", "N -1.46 0.72 -0.90", "N 0.97 1.36 -0.63", "B -0.44 1.68 -0.65", "B -0.01 4.13 -0.19", "N -0.94 3.06 -0.44", "B -2.35 3.40 -0.41", "N 1.41 3.85 -0.25", "B 1.88 2.52 -0.54", "B 3.79 -1.11 -0.91", "B -2.35 -3.40 -0.40", "N -0.94 -3.06 -0.43", "N 2.93 0.00 -1.05", "B -0.01 -4.13 -0.17", "N -1.46 -0.72 -0.90", "B -0.44 -1.68 -0.63", "N 0.97 -1.36 -0.63", "B 1.54 0.00 -0.79", "N 1.41 -3.85 -0.23", "B 1.88 -2.52 -0.52", "N -3.33 -2.39 -0.68", "B -2.84 -1.11 -0.93", "N -3.70 0.00 -1.07"], "landing_from_below": ["Mo 0.89 -0.07 -3.64", "N -3.33 2.40 -0.68", "B -2.83 1.11 -0.91", "N -1.46 0.71 -0.86", "N 0.97 1.37 -0.62", "B -0.44 1.69 -0.62", "B -0.01 4.13 -0.18", "N -0.94 3.06 -0.43", "B -2.35 3.40 -0.40", "N 1.41 3.86 -0.24", "B 1.88 2.52 -0.53", "B 3.79 -1.11 -0.92", "B -2.35 -3.40 -0.40", "N -0.94 -3.06 -0.43", "N 2.93 0.00 -1.05", "B -0.01 -4.13 -0.18", "N -1.46 -0.71 -0.86", "B -0.44 -1.69 -0.63", "N 0.97 -1.37 -0.62", "B 1.53 0.00 -0.81", "N 1.41 -3.86 -0.24", "B 1.88 -2.52 -0.53", "N -3.33 -2.40 -0.68", "B -2.83 -1.11 -0.91", "N -3.70 0.00 -1.04"], "deepest_minimum": ["Mo -0.85 -0.01 3.22", "N -3.31 2.35 0.65", "B -2.81 1.21 1.35", "N -1.46 1.28 1.86", "N 0.91 1.40 0.90", "B -0.49 1.89 1.03", "B 0.00 4.13 0.07", "N -0.94 3.10 0.36", "B -2.36 3.38 0.30", "N 1.40 3.85 0.24", "B 1.85 2.53 0.63", "B 3.78 -1.11 0.98", "B -2.36 -3.38 0.28", "N -0.94 -3.10 0.34", "N 2.90 0.00 1.14", "B 0.00 -4.13 0.05", "N -1.46 -1.29 1.85", "B -0.49 -1.89 1.01", "N 0.91 -1.40 0.89", "B 1.47 0.00 1.02", "N 1.40 -3.85 0.21", "B 1.85 -2.53 0.61", "N -3.31 -2.35 0.63", "B -2.81 -1.21 1.34", "N -3.62 0.00 1.39"], "top_of_the_path": ["Mo -0.88 -0.14 3.41", "N -3.33 2.37 0.66", "B -2.84 1.13 1.09", "N -1.45 0.87 1.27", "N 0.96 1.37 0.69", "B -0.44 1.74 0.77", "B 0.00 4.14 0.15", "N -0.94 3.08 0.42", "B -2.35 3.39 0.37", "N 1.41 3.86 0.22", "B 1.87 2.53 0.53", "B 3.79 -1.10 0.92", "B -2.36 -3.40 0.42", "N -0.94 -3.08 0.46", "N 2.93 0.00 1.05", "B -0.01 -4.14 0.18", "N -1.44 -0.88 1.42", "B -0.45 -1.75 0.83", "N 0.95 -1.37 0.73", "B 1.52 0.00 0.86", "N 1.40 -3.85 0.25", "B 1.87 -2.52 0.56", "N -3.33 -2.38 0.73", "B -2.84 -1.14 1.17", "N -3.70 0.00 1.21"]}, "run_times": ["relaxation with r²SCAN+rVV10 in our DFT code (2 atoms): 4 s on 8 vCPUs (AMD EPYC).", "starting structures, relaxed by the learned potential PET-MAD-S 1.6 (96 atoms): 104 s on 4 vCPUs (AMD EPYC).", "relaxation with r²SCAN+rVV10 in our DFT code (96 atoms): 42 s on 16 vCPUs (AMD EPYC).", "r²SCAN+rVV10 relaxations in our DFT code, with searches for lower electronic states, 26 runs (96 to 97 atoms): 32 to 820 s each on 16 vCPUs (AMD EPYC).", "a search for resting places and paths, by the learned potential PET-MAD-S 1.6 (97 atoms): 2,687 s on 8 vCPUs (AMD EPYC).", "r²SCAN+rVV10 climbing elastic band in our DFT code, with a search for lower electronic states at its top, 10 runs (97 atoms): 291 to 3,178 s each on 16 vCPUs (AMD EPYC).", "single points in our DFT code, with searches for lower electronic states, by r²SCAN+rVV10, rev-vdW-DF2, RPBE, 6 runs (1 to 97 atoms): 44 to 321 s each on 16 vCPUs (AMD EPYC, Intel Xeon).", "HSE06+rVV10 single point in our DFT code, started from r²SCAN+rVV10's, with searches for lower electronic states, 6 runs (1 to 97 atoms): 12 to 28 s each on one H200.", "single points in our DFT code, with searches for lower electronic states, by r²SCAN+rVV10 (96 atoms): 37 s on 16 vCPUs (AMD EPYC).", "r²SCAN+rVV10 relaxation of the solid metal in our DFT code (1 atoms): 9 s on 8 vCPUs (AMD EPYC)."]}